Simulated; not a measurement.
{"formula": "SrHfO3", "space_group": "Pm-3m", "property": "Seebeck coefficient against doping and temperature", "of": {"carriers": "holes"}, "method": {"name": "Boltzmann equation at a constant relaxation time, on HSE06's bands with spin–orbit coupling, as our own script fitted them to its levels and r²SCAN's", "program": "The DFT code and BoltzTraP2 26.3.1"}, "notes": ["BoltzTraP2 interpolated the bands from 135 k-points that symmetry leaves distinct, and misses further points near the edges by about 1 meV.", "Each mass is that of one parabolic band with as many holes and the same conductivity or Seebeck coefficient.", "While one sign of carrier conducts, the coefficient depends on how the relaxation time changes with energy, and not on its length. The second set of values has scattering in proportion to the density of states, which in doped crystals missed measurements by more, nearly always falling short, and sometimes had the wrong sign.", "Doping only moves the Fermi level in the static crystal's bands, which is crude at 10²¹ per cm³. Phonon drag and polarons are left out, and whether the crystal can be so doped or so heated isn't calculated.", "The remaining notes are on the crystal's structure and ground state.", "The gap in r²SCAN is typically 20 to 30% too narrow, by our tests."], "caution": "Some of these results are doubtful; see the notes after them.", "structure": {"cell": {"a": 4.118}, "sites": [["Sr", "1a", 0, 0, 0], ["Hf", "1b", 0.5, 0.5, 0.5], ["O", "3c", 0, 0.5, 0.5]], "relaxed_in": "r²SCAN", "starting_structure": "a calculated one from the Materials Project"}, "values": {"net_doping_per_cm3": [1e+18, 1e+19, 1e+20, 1e+21], "seebeck_coefficient_microvolt_per_K": {"300 K": [727, 529, 333, 151], "600 K": [810, 612, 414, 220], "900 K": [856, 658, 460, 264]}, "seebeck_coefficient_with_scattering_by_density_of_states_microvolt_per_K": {"300 K": [659, 461, 271, 120], "600 K": [773, 575, 378, 195], "900 K": [826, 628, 430, 238]}, "conductivity_over_relaxation_time_1e18_per_ohm_m_s": {"300 K": [0.014, 0.14, 1.4, 14], "600 K": [0.014, 0.14, 1.4, 14], "900 K": [0.014, 0.14, 1.4, 14]}, "fermi_level_below_the_valence_band_top_eV": {"300 K": [-0.15, -0.09, -0.02, 0.06], "600 K": [-0.35, -0.23, -0.11, 0.02], "900 K": [-0.58, -0.4, -0.22, -0.03]}, "conductivity_mass_in_electron_masses": {"300 K": [2.0, 2.0, 2.0, 2.0], "600 K": [2.0, 2.0, 2.0, 2.0], "900 K": [2.0, 2.0, 2.0, 2.0]}, "seebeck_mass_in_electron_masses": {"300 K": [6.1, 6.1, 6.1, 6.2], "600 K": [5.8, 5.8, 5.8, 5.7], "900 K": [5.5, 5.6, 5.5, 5.5]}, "highest_power_factor_over_relaxation_time_1e10_W_per_m_K2_s": {"300 K": 33, "600 K": 69, "900 K": 99}, "doping_at_that_power_factor_per_cm3": {"300 K": 1e+21, "600 K": 1e+21, "900 K": 1e+21}, "seebeck_coefficient_at_that_power_factor_microvolt_per_K": {"300 K": 151, "600 K": 220, "900 K": 264}, "gap_of_these_bands_eV": 5.29}, "ground_state": {"method": "r²SCAN", "program": "dft", "energy_above_hull_meV_per_atom": 39, "magnetic_order": "none"}, "notes_on_the_results": {"notes": ["The bands are r²SCAN's, corrected by a fit to HSE06's own levels at 49 k-points. Near the edges the fit misses a point that is left out of it by about 2 meV, on average.", "The bands have a gap of 5.29 eV, against a gap of 4.28 eV in r²SCAN with spin–orbit coupling.", "Within 0.3 eV of their top, the valence bands have maxima at R (one valley, shared by 2 bands), at R (one valley, 0.02 eV lower) and at Γ (one valley, shared by 2 bands, 0.18 eV lower). Valleys with a barrier of under 15 meV between them count as one.", "The highest power factor is sought among the dopings of 10¹⁷ to 10²¹ per cm³ that give the coefficient the carriers' own sign, and leave the Fermi level within 0.5 eV of the gap. At 300, 600 and 900 K it is still rising at one of those limits.", "The remaining notes are on the crystal's structure and ground state.", "The crystal lies 39 meV per atom above another structure of this formula, one from the Materials Project in space group Pnma."], "on_the_method": {"known_error": "In our only tests with gaps over 1 eV in r²SCAN, on three oxides and TiCoSb, whose gaps reach 2.2 eV, it fell short of all 14 measured coefficients, typically by a third."}}, "run_times": {"this_property": ["r²SCAN+SOC single point with band energies, 3 runs (5 atoms, 128 k-points): from 6 s (bands at 10 k-points) to 19 s (bands at 35 k-points) on 4 vCPUs, summing to 36 s.", "r²SCAN+SOC single point with band energies (5 atoms, 128 k-points, bands at 129 k-points): 8 s on 16 vCPUs (AMD EPYC).", "Gaussian-process model of a hybrid's correction to the bands, 3 runs: 1 to 2 s each on 4 vCPUs (AMD EPYC), summing to 4 s.", "HSE06+SOC single point with band energies, 2 runs (5 atoms, 5×5×5 k-mesh, light settings): 34 s (bands at 17 k-points) and 39 s (bands at 22 k-points) on 16 vCPUs (AMD EPYC).", "BoltzTraP2, band interpolation and Boltzmann transport (5 atoms, 11 bands, 135 irreducible k-points): 6 s on 4 vCPUs (AMD EPYC).", "BoltzTraP2, band interpolation and search for valleys (5 atoms, 11 bands, 135 irreducible k-points): 4 s on 4 vCPUs (AMD EPYC).", "Together these used 25 vCPU-minutes."]}}